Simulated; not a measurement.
{"formula": "YPd4Au5", "space_group": "C2/m", "property": "Mössbauer parameters", "of": {"nucleus": "197Au"}, "method": {"name": "r²SCAN", "program": "dft", "known_error": "Those of linear gold(I) were 11 to 38% too small, and those of square-planar gold(III) up to 1.9 mm/s off, most of all where the measured one is near zero."}, "notes": ["Spin–orbit coupling is left out, which can move the gradients at and beside Au. In our tests it moved some heavy elements' by next to nothing, and Bi's in Bi₂Se₃ by over half."], "values": {"sites": {"Au1": {"isomer_shift_mm_per_s": null, "quadrupole_splitting_mm_per_s": 2.75, "Vzz_1e21_V_per_m2": 25.9, "asymmetry": 0.09, "Vzz_axis": "towards a neighbouring Y"}, "Au2": {"isomer_shift_mm_per_s": null, "quadrupole_splitting_mm_per_s": 0.41, "Vzz_1e21_V_per_m2": 3.88, "asymmetry": 0.18, "Vzz_axis": "along a"}, "Au3": {"isomer_shift_mm_per_s": null, "quadrupole_splitting_mm_per_s": -0.53, "Vzz_1e21_V_per_m2": -5.04, "asymmetry": 0.02, "Vzz_axis": "towards a neighbouring Au"}}}, "structure": {"cell": {"a": 13.392, "b": 4.655, "c": 5.704, "beta": 102.78}, "sites": [["Y", "2a", 0, 0, 0], ["Pd", "4i", 0.2074, 0, 0.3307], ["Pd", "4i", 0.3961, 0, 0.1642], ["Au", "2c", 0, 0, 0.5], ["Au", "4i", 0.2101, 0, 0.83], ["Au", "4i", 0.4008, 0, 0.656]], "relaxed_in": "r²SCAN", "starting_structure": "a calculated one from the Alexandria database"}, "ground_state": {"method": "r²SCAN", "program": "dft", "energy_above_hull_meV_per_atom": 44, "magnetic_order": "none"}, "notes_on_the_results": {"notes": ["The parameters are for atoms at rest. Velocities are for the γ ray of 77.3 keV. The splitting has the sign of eQVzz, for the ground level's tabulated quadrupole moment Q of +547 mb (Stone, IAEA, INDC(NDS)-0833, 2021). A site's number counts its element's sites in the structure's order.", "At Au1 the isomer shift comes out as +1.55 mm/s.", "At Au2 the isomer shift comes out as +1.05 mm/s.", "At Au3 the isomer shift comes out as +1.80 mm/s.", "By Löwdin's projections in the DFT code, Au1's d orbitals hold 9.68 electrons, and dxy + dx²−y² − (dxz + dyz)/2 − dz² is +0.08, with z along the axis of Vzz; Au2's d orbitals hold 9.74 electrons, and dxy + dx²−y² − (dxz + dyz)/2 − dz² is +0.02, with z along the axis of Vzz; Au3's d orbitals hold 9.71 electrons, and dxy + dx²−y² − (dxz + dyz)/2 − dz² is −0.02, with z along the axis of Vzz. These counts move charge from anions to cations, so they compare only between sites with like neighbours, and to about 0.03 electron. A positive imbalance makes Vzz more positive, but uneven p orbitals, which aren't counted, often outweigh it.", "The isomer shift is against a source in Pt, from the density at the nucleus by a straight line that is fitted to the measured shifts of 12 sites. It misses those by nearly a fifth of their range, so the shift isn't given as a value."]}, "run_times": {"this_property": ["r²SCAN single point with electric field gradients (10 atoms, 2,592 k-points): 84 s on 16 vCPUs (Intel Xeon).", "r²SCAN single point with electric field gradients on a coarser k-mesh as a check (10 atoms, 1,188 k-points): 27 s on 16 vCPUs (Intel Xeon).", "r²SCAN single point (10 atoms, 588 k-points): 12 s on 16 vCPUs (AMD EPYC).", "Together these used 33 vCPU-minutes."]}}